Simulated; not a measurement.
{"what": "Modifying a surface, as before an etch: added HBr, on bare α-Al₂O₃(1-102)", "coverage": "10 HBr molecules in the cell, which is 8.2 per nm², or 2 for each (1×1) cell of the unreconstructed face", "series": "The coverage changes, through 1, 2, 5, 8, 10 and 15 in the cell.", "method": "Plane-wave PAW DFT in our DFT code, with a smooth cutoff centred on 570 eV, a Γ-centred 2×2 mesh, a dipole correction, and Gaussian smearing of 0.02 eV, extrapolated to zero. Slabs and gases were relaxed in r²SCAN+rVV10. RPBE, rev-vdW-DF2 and HSE06 are single points on the r²SCAN+rVV10 structures and lattice, and of those only rev-vdW-DF2 has dispersion. The cell keeps the untreated lattice, so a modified layer can be strained. Energies have no zero-point, thermal or spin–orbit terms, and none is a barrier. Each slab's energy had a search for lower electronic states, spin-polarised ones included (a lighter one in HSE06). Each gas is the lowest of a few shapes, in each functional's own lowest spin, which needn't be the measured ground state.", "starting_surface": "Al₆₀O₉₀, over 121.7 Å². The slab was cut from the bulk crystal, with 3 layers of five planes, of which the lowest is held. Its back is bare and relaxed.", "search": "Basin hopping with short anneals, on the learned potentials PET-MAD-XS and PET-MAD-S (1.6), which have no spin, tried 41,881 structures, with the added atoms on the surface, in its bonds and beneath it. From the lowest, 200 more were tried on another learned potential. The lowest structures at a neighbouring coverage (after a further search) and with other added elements were also tried here, first on a learned potential. The structure shown was missed by this coverage's own search, and found by a further search from a neighbouring coverage's lowest. The surface's own atoms could move, but none was added or lost. A structure didn't count if a molecule had come off (but for a hydride that hydrogen bonds hold), if two like added atoms had bonded, if one lay among the held atoms, or if it stood over 6 Å above the starting top. DFT calculated 24 of them and relaxed 20, with PET-MAD-S choosing the optimiser's steps. The lowest in this cell needn't be the real surface's form, nor one that it can reach.", "known_errors": "This surface's values haven't been checked against measurements. On elemental metals, r²SCAN+rVV10 overbound 14 measured adatoms by a mean 12% of their bonds (0.41 eV), and RPBE erred by 5%. Against nine measured enthalpies of reactions among main-group gases, the bare electronic energies were off by a mean 2% (0.16 eV) in r²SCAN+rVV10, 8% in RPBE, 5% in rev-vdW-DF2 and 2% in HSE06. Against four of tungsten's fluorides, which also lack spin–orbit coupling, r²SCAN+rVV10 overbound by a mean 7% (0.9 eV). Removal energies haven't been checked against measurements, and aren't etch rates. They can jump by several eV between coverages, with how well the hole heals. Of about 1,600 whose remaining atoms another calculation also reached, a fifth were over 10% lower with the rest in its lowest known form. RPBE's removal energies can be far below the others'. In one test each on Si, TiN and HfO₂, relaxing the slabs in RPBE at its own volume raised them by 1, 5 and 19% (up to 0.65 eV), which closed under a fifth of that difference. A second search, twice as hard and from another seed, ended over 0.05 eV a cell above or below the first in 3 of 78 plain overlayers, and in 33 of 76 rebuilt layers. Those 33 differed by a median 3% of the mean reaction energy (0.04 eV), and four by over 10%. On the same structures and one k-point, VASP differed from our DFT code by a mean 0.7% in both 173 reaction energies (0.01 eV) and 100 removal energies (0.03 eV). Lower structures can still have been missed. A rebuilt layer's shift of levels depends on the structure that its search ended in, which all the methods share. In 76 such layers a second search moved it by a mean 22% (0.24 eV) in r²SCAN+rVV10, and by up to 2 eV, with a change of sign. It moved 78 plain overlayers' shifts by a mean 4%, and seven of those by 0.05 to 0.5 eV.", "lowest_structure_in_r²SCAN+rVV10": "Back bonds broken in the cell: 5. Added atoms that lie beneath a neighbour, other than H on N, O or a halogen: 1. Atoms other than H, N, O, S and halogens that lie over 1.2 Å from the starting places that they best match: 1 Al (up to 5.8 Å; 1 lifted by over 1.5 Å, and at most 4.8). Still whole: 0 of the 10 HBr.", "reaction_energies_eV (negative is downhill)": [{"reaction": "HBr(g) → HBr(surface, split or whole)", "mean_from_the_starting_surface": {"r²SCAN+rVV10": -1.5, "RPBE": -0.84, "rev-vdW-DF2": -1.33, "HSE06": -1.2}, "methods_on_its_sign": "they agree", "mean_from_8_to_10_in_the_cell": {"r²SCAN+rVV10": -0.56, "RPBE": -0.25, "rev-vdW-DF2": -0.47, "HSE06": -0.45}}], "taking_off_an_atom": {"about": "The energy to take one atom of the surface into the gas, alone or with ligands from within 5 Å. PET-MAD-S ranked up to 12 unlike atoms that have enough within that reach, mostly with only their own and the nearest others, and DFT relaxed what the easiest of those left behind. That had no further search, so each value is an upper bound on its reaction's energy in this cell. A lone atom was taken from a modified site. Bonds and moves are net changes, since a like atom can drop into the hole. Only these products were tried.", "from_this_surface": [{"leaves_as": "AlBr₃(g)", "its_unpaired_electrons_in_r²SCAN+rVV10": 0, "energy_eV": {"r²SCAN+rVV10": 0.69, "RPBE": -0.15, "rev-vdW-DF2": 0.59, "HSE06": 0.17}, "methods_on_the_sign": "they disagree, though the two with dispersion agree", "bonds_cut": {"Al–Br": 1}, "its_ligands": "It had 3 of its 3 ligands already.", "atoms_tried": 1, "largest_move_of_the_rest_Å": 0.21}, {"leaves_as": "H₂O(g)", "its_unpaired_electrons_in_r²SCAN+rVV10": 0, "energy_eV": {"r²SCAN+rVV10": 2.31, "RPBE": 1.8, "rev-vdW-DF2": 2.16, "HSE06": 2.1}, "methods_on_the_sign": "they agree", "bonds_cut": {"Al–O": 2, "O–H": 1}, "net_bonds_gained_by_the_rest": {"Al–Br": -1}, "its_ligands": "It had 1 of its 2 ligands, and took 1 from other atoms.", "atoms_tried": 12, "largest_move_of_the_rest_Å": 4.45}]}, "the_modified_layer": {"about": "All in r²SCAN+rVV10, as means over each group. For the surface's own atoms, two numbers are the values before and after the modification. Bonds are judged by distance. A back bond joins two of the starting surface's atoms, other than H and terminal groups, and counts as broken once it's 25% longer or another atom has gone into it. ICOHP (more negative for a stronger covalent bond, and not a bond energy) and the bond order ICOBI come from our DFT code's own, still provisional projection, and compare only between bonds of the same elements. Bader's charges are left out where their basins are in doubt. Löwdin's depend on the projection, and show only trends.", "added_atoms": [{"atoms": "8 Br, bonded to 1 Al", "height_over_those_Å": 1.51, "Bader_charge_e": -0.77, "Löwdin_charge_e": -0.26, "Br–Al": {"length_Å": 2.333, "range_Å": [2.25, 2.41], "ICOHP_eV": -6.13, "ICOBI": 0.8}}, {"atoms": "1 Br, bonded to 2 Al, with at least one of those over 0.6 Å above it", "height_over_those_Å": -0.11, "Bader_charge_e": -0.81, "Löwdin_charge_e": -0.17, "Br–Al": {"length_Å": 2.556, "range_Å": [2.52, 2.59], "ICOHP_eV": -3.88, "ICOBI": 0.47}}, {"atoms": "1 Br, bonded to 2 Al", "height_over_those_Å": 2.08, "Bader_charge_e": -0.74, "Löwdin_charge_e": -0.14, "Br–Al": {"length_Å": 2.658, "ICOHP_eV": -3.33, "ICOBI": 0.48}}, {"atoms": "10 H, bonded to 1 O", "height_over_those_Å": 0.76, "Bader_charge_e": 0.62, "Löwdin_charge_e": 0.39, "H–O": {"length_Å": 0.986, "ICOHP_eV": -8.7, "ICOBI": 0.72}}], "lowest_and_highest_added_atom_over_the_starting_top_Å": [-0.48, 5.37], "mean_distance_to_the_nearest_like_added_atom_Å": {"Br": 3.6, "H": 2.84}, "the_surface's_atoms": [{"atoms": "8 Al, bonded to 1 Br of the added atoms", "rise_Å": 0.17, "Bader_charge_e": [2.58, 2.57], "change_of_Löwdin_charge_e": -0.2, "back_bonds_an_atom": {"before": 5.0, "kept": 5.0}, "kept_back_bonds": {"to": "O", "length_Å": [1.869, 1.927], "ICOHP_eV": [-5.0, -4.35], "ICOBI": [0.459, 0.379]}}, {"atoms": "1 lifted Al, bonded to 4 Br of the added atoms", "rise_Å": 4.8, "Bader_charge_e": [2.58, 2.37], "change_of_Löwdin_charge_e": -0.66, "back_bonds_an_atom": {"before": 5.0, "kept": 0.0, "broken": 5.0}}, {"atoms": "10 O, bonded to 1 H of the added atoms", "rise_Å": 0.04, "Bader_charge_e": [-1.71, -1.54], "change_of_Löwdin_charge_e": 0.14, "back_bonds_an_atom": {"before": 3.1, "kept": 2.8, "broken": 0.3}, "kept_back_bonds": {"to": "Al", "length_Å": [1.859, 1.95], "ICOHP_eV": [-5.35, -4.19], "ICOBI": [0.485, 0.357]}}], "broken_back_bonds_in_the_cell": 5}, "levels_eV": {"about": "The edges are the highest filled and lowest empty levels on the mesh, from the vacuum over the top face. The whole slab's are often states of its untreated back, so the upper half's take only levels with a third or more of their weight above about the starting slab's middle, and can jump by 1 eV or more as a level crosses that share. They are a thin slab's, which may be surface states, and aren't the bulk's ionisation energy or electron affinity.", "edges": {"r²SCAN+rVV10": {"before": {"whole_slab": [-6.56, -1.76], "upper_half": [-6.56, -1.76]}, "after": {"whole_slab": [-7.57, -4.31], "upper_half": [-7.57, -3.14]}}, "HSE06": {"before": {"whole_slab": [-7.35, -1.57], "upper_half": [-7.35, -1.57]}, "after": {"whole_slab": [-8.1, -4.21], "upper_half": [-8.1, -2.96]}}}, "rise_of_the_vacuum_level_over_the_held_atoms'_potential": {"r²SCAN+rVV10": 2.61, "RPBE": 2.57, "rev-vdW-DF2": 2.39, "HSE06": 2.69}}, "other_structures": {"others_that_r²SCAN+rVV10_relaxed_to_within_0.01_to_0.2_eV_a_cell": 2, "some_with_other_sites_or_bonds (which needn't be the next lowest)": [{"r²SCAN+rVV10_energy_above_this_one_eV_a_cell": 0.57, "added_atoms": "10 H bonded to 1 O; 9 Br bonded to 1 Al; 1 Br bonded to 2 Al. Broken bonds of the surface's own: 8."}, {"r²SCAN+rVV10_energy_above_this_one_eV_a_cell": 1.06, "added_atoms": "8 H bonded to 1 O; 7 Br bonded to 1 Al; 2 Br bonded to 1 H; 2 H bonded to 1 Br; 1 Br bonded to 2 Al. Broken bonds of the surface's own: 0."}]}, "structure": {"about": "Relaxed in r²SCAN+rVV10, in Cartesian Å, and without its 80 deepest atoms.", "cell": [[10.798, 0.0, 0.0], [0.674, 11.272, 0.0], [0.0, 0.0, 28.0]], "added": ["Br 1.03 2.69 16.36", "Br 9.87 5.93 15.60", "Br 8.12 2.55 15.29", "Br 10.02 0.19 13.06", "Br 6.51 5.43 13.05", "Br 2.17 7.14 12.98", "Br 4.49 9.83 12.97", "Br 5.31 2.11 12.95", "Br 10.92 3.64 12.95", "Br 8.82 8.28 12.75", "H 8.52 1.52 11.95", "H 1.80 2.46 11.89", "H 8.16 4.66 11.86", "H 6.51 11.20 11.85", "H 2.67 10.48 11.83", "H 10.63 8.96 11.81", "H 4.00 6.86 11.81", "H 10.93 5.93 11.80", "H 4.09 3.83 11.80", "H 2.63 5.34 10.52"], "others": ["Al 10.06 3.69 15.39", "O 8.27 2.08 11.17", "O 6.42 0.08 11.08", "O 8.77 4.75 11.08", "O 2.25 2.31 11.04", "O 11.24 9.15 11.04", "O 2.40 11.00 11.04", "O 4.61 6.99 11.03", "O 4.13 4.40 11.01", "O 10.75 6.48 11.01", "O 6.60 8.77 10.85", "Al 5.68 5.44 10.84", "Al 11.32 11.11 10.81", "Al 6.41 2.10 10.80", "Al 4.85 8.90 10.79", "Al 1.52 7.67 10.75", "Al 9.82 3.22 10.72", "Al 8.06 9.79 10.69", "Al 8.91 6.66 10.67", "Al 3.22 0.93 10.56", "O 10.54 1.55 10.11", "O 6.41 3.81 10.10", "O 9.56 10.79 10.09", "O 2.99 8.58 10.05", "O 7.15 6.32 10.01", "O 4.72 1.79 9.99", "O 4.66 10.60 9.98", "O 2.27 6.08 9.97", "O 0.41 4.02 9.94", "O 8.88 8.29 9.85", "Al 1.34 2.55 9.36", "Al 4.46 3.57 9.31", "Al 8.76 1.22 9.29", "Al 7.85 4.63 9.26", "Al 0.42 5.66 9.25", "Al 2.81 10.23 9.23", "Al 5.50 0.10 9.22", "Al 10.37 9.12 9.22", "Al 6.96 8.02 9.22", "Al 3.78 6.93 9.22", "O 6.95 1.34 8.98", "O 8.91 3.13 8.97", "O 0.66 7.64 8.95", "O 0.99 10.36 8.94", "O 9.37 5.84 8.93", "O 4.81 5.44 8.92", "O 2.33 0.90 8.92", "O 5.17 8.12 8.85", "O 7.26 9.96 8.84", "O 2.77 3.54 8.80", "O 9.45 0.97 7.60", "O 5.27 3.24 7.59", "O 7.28 5.05 7.57", "O 0.66 2.78 7.57", "O 4.85 0.55 7.56", "O 3.51 9.99 7.56", "O 3.09 7.31 7.55", "O 1.09 5.47 7.55", "O 9.73 9.57 7.55", "O 7.69 7.73 7.54", "Al 9.65 2.90 7.25", "Al 6.35 1.79 7.24", "Al 5.46 5.14 7.22", "Al 8.78 6.27 7.22", "Al 1.28 7.39 7.21", "Al 11.21 10.79 7.21", "Al 3.03 0.66 7.21", "Al 2.17 4.00 7.19", "Al 7.91 9.67 7.17", "Al 4.60 8.54 7.16"]}, "run_times": ["r²SCAN+rVV10 relaxation of the starting surface in our DFT code, with other functionals' single points (150 atoms): 1,498 s on 16 vCPUs (Intel Xeon).", "r²SCAN+rVV10 relaxations of a gas in our DFT code, with other functionals' single points, 3 runs (2 to 4 atoms): 55 to 800 s each on 8 vCPUs (AMD EPYC).", "relaxations with the treatment undone, on the learned potential PET-MAD-S (1.6): 73 s on 16 vCPUs (AMD EPYC 9755).", "HSE06 single points in our DFT code, from r²SCAN+rVV10's states (150 atoms): 586 s on 32 vCPUs (Intel Xeon).", "basin hopping on the learned potentials PET-MAD-XS and PET-MAD-S (1.6), 5 runs (170 atoms): 5,818 to 10,122 s each on 16 vCPUs (AMD EPYC, Intel Xeon).", "random changes to structures, with no calculation: 14 s on 4 vCPUs (AMD EPYC).", "relaxations with a learned potential, and not DFT, 4 runs (170 atoms): 3 to 49 s each on one shared H100.", "r²SCAN+rVV10 relaxations of a coverage's candidates in our DFT code, with other functionals' single points, 2 runs (170 atoms): 1,586 to 4,009 s each on 16 vCPUs (AMD EPYC 9755, Intel Xeon 6975P-C).", "r²SCAN+rVV10 relaxations of the surfaces that products leave behind, in our DFT code, with other functionals' single points (167 atoms): 2,027 s on 16 vCPUs (AMD EPYC 9755).", "HSE06 single points in our DFT code, from r²SCAN+rVV10's states (170 atoms): 106 s on one H100."]}